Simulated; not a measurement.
{"formula": "TiPd5Sn", "space_group": "P4/mmm", "property": "optical response and colour of a metal", "method": {"name": "r²SCAN", "program": "dft", "known_error": "In our tests on 21 metals, its reflectance near 633 nm missed the measured one by 4 percentage points in the median, but by 19 to 28 in copper, TiN and AuAl₂, and in an earlier test by 38 in VN."}, "notes": ["The spectrum is that of independent particles, without local fields or spin–orbit coupling. The free electrons' damping isn't calculated, but taken as 0.1 eV. The transitions between bands are smeared by 0.1 eV, and their lifetimes, which would smooth peaks and dips, are left out.", "A reflectance is a flat surface's at normal incidence, and the colour is that of its mirror reflection in daylight. They and ε are means over polarisations. The film is free-standing and has that mean ε, and the sunlight is AM1.5G. The sphere is far smaller than the wavelength, and a value for a range is a mean over photon energy.", "The lowest plasmon is taken as the first energy at which ε₁ rises through zero with an ε₂ under 2, or under 5 if that zero is sharp. The strongest peak of energy loss can lie far higher. Over 8 eV ε₁ often grazes zero, so the plasmon can be many eV wide, and another zero could have counted. Its energy hasn't been tested against measurement."], "structure": {"cell": {"a": 3.961, "c": 7.401}, "sites": [["Ti", "1a", 0, 0, 0], ["Pd", "1c", 0.5, 0.5, 0], ["Pd", "4i", 0, 0.5, 0.2534], ["Sn", "1d", 0.5, 0.5, 0.5]], "relaxed_in": "r²SCAN", "starting_structure": "a guess, made by putting other elements into a structure that a learned potential had relaxed, and scaling its cell"}, "values": {"unscreened_plasma_energy_of_free_electrons_eV": 2.46, "polarisation_of_plasmon_and_onset": "none, as they are those of the mean ε", "lowest_plasmon_eV": 9.15, "interband_onset_eV": null, "reflectance_percent": {"450 nm": 62, "550 nm": 68, "633 nm": 69, "650 nm": 69}, "permittivity_at_633_nm": {"ε1": -3.9, "ε2": 48}, "interband_ε2": {"0.5 eV": 12, "0.75 eV": 34, "1 eV": 38, "1.25 eV": 36, "1.5 eV": 40, "2 eV": 46, "3 eV": 19, "5 eV": 6.6}, "plasmonic_quality_−ε1/ε2_at_633_nm": 0.08, "colour_CIELAB": {"L*": 86, "a*": 0, "b*": 4, "C*": 4}, "sunlight_absorbed_by_an_opaque_piece_percent": 37, "daylight_through_a_10_nm_film_percent": 11, "width_of_hyperbolic_range_eV": 0.0, "absorption_of_a_small_sphere_in_water_um2_per_um3": {"400 to 700 nm": 9.6, "700 to 1350 nm": 2.2}, "mean_interband_ε2_from_800_to_2500_nm": 34}, "ground_state": {"method": "r²SCAN", "program": "dft", "energy_above_hull_meV_per_atom": 27, "magnetic_order": "none"}, "notes_on_the_results": {"notes": ["The free electrons' plasma energy is 2.46 eV (2.5 across c and 2.4 along c). The mean ε₁ first rises through zero at 0.32 eV, but with an ε₂ of 22 that is too damped to count as a plasmon. The lowest zero that is sharp, or has little loss, is the plasmon at 9.15 eV.", "Up to 8 eV, the mean ε₂ of the transitions between bands has a local peak of 61 at 1.8 eV. It is already over 1 at 0.3 eV, the lowest energy that is looked at, so no onset is given. A clear window, in which it stays under 1 just above the plasmon, is looked for only where the plasmon lies under 5 eV.", "At 633 nm, by axis, ε is −13 + 44i across c and 14 + 54i along c. Depending on the polarisation, it reflects 71% across c and 66% along c, a contrast of 5 points.", "The absorption of a small sphere of it in water has no strong, clear peak between 0.5 and 5 eV, but rises to 81 μm² per μm³ by 5 eV. The sphere's plasmon needs ε₁ near −3.5 and a small ε₂.", "From 1.81 eV to 2.06 eV, ε₁ is negative for one polarisation and positive for another. But to count as hyperbolic it has to be larger in size than ε₂ in both, and no such range is 0.05 eV wide. Within that stretch it comes nearest at 1.95 eV, where ε is −13 + 45i across c and 15 + 53i along c."]}, "run_times": {"this_property": ["r²SCAN single point with independent-particle optics (7 atoms, 512 k-points, 125 bands, k·p interpolation between the k-points): 1.8 min on 4 vCPUs (AMD EPYC)."]}}